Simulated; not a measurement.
{"formula": "Ba4LaCrTi4O15", "space_group": "Cmmm", "property": "dielectric response", "method": {"name": "r²SCAN+U (U = 1 eV on Cr and 1.4 eV on Ti) finite displacements for the vibrations and the Born charges, by forces and Berry phases, and HSE06 perturbation theory for the electronic permittivity, at 0 K, in its magnetic order and averaged over that order's domains", "program": "dft", "known_error": "In our tests of this method on magnetic insulators in which HSE06 gave a value, most of them with a U, the electronic permittivity was typically 5% from the measured one (12 crystals, whose mean errors reached 10%), and the static one typically 7% (15, many measured at room temperature, whose mean errors reached 21%)."}, "notes": ["The indices and the reflectance, at normal incidence, hold well below the gap and above the vibrations, and the polarisability is by Clausius and Mossotti's relation. A single permittivity is a mean over directions, and the single index and the reflectance follow from the mean electronic permittivity. The principal indices are listed lowest first, and the birefringence is their spread.", "Tensors have x along a and y in the plane of a and b, and a Born tensor is that of the atom at its site's listed position, with a row for each direction of the field. An element's sites are numbered in the structure's order.", "The listed frequencies are harmonic, at Γ and transverse, with each degenerate set given once, and a negative one is imaginary. Stability away from Γ wasn't calculated.", "The remaining notes are on the crystal's structure and ground state.", "In our tests on oxides, the gap in r²SCAN with a U missed measured ones by 0.5 eV on average, and was about as often too wide as too narrow.", "r²SCAN+U can choose the wrong magnetic order, or give one to a crystal that really has none."], "caution": "Some of these results are doubtful; see the notes after them.", "structure": {"cell": {"a": 5.635, "b": 28.023, "c": 3.975}, "sites": [["Ba", "4i", 0, 0.1996, 0], ["Ba", "4i", 0, 0.4019, 0], ["La", "2a", 0, 0, 0], ["Cr", "2c", 0.5, 0, 0.5], ["Ti", "4j", 0, 0.098, 0.5], ["Ti", "4j", 0, 0.3006, 0.5], ["O", "2b", 0.5, 0, 0], ["O", "4f", 0.25, 0.25, 0.5], ["O", "4i", 0, 0.0958, 0], ["O", "4i", 0, 0.3004, 0], ["O", "8q", 0.2359, 0.0477, 0.5], ["O", "8q", 0.2496, 0.3511, 0.5]], "relaxed_in": "r²SCAN+U (U = 1 eV on Cr and 1.4 eV on Ti)", "starting_structure": "a calculated one from the Alexandria database"}, "values": {"static_permittivity": null, "electronic_permittivity": 5.37, "ionic_permittivity": null, "refractive_index": 2.32, "principal_refractive_indices": [2.309, 2.313, 2.328], "birefringence": 0.018, "reflectance_below_the_gap": 0.158, "electronic_polarisability_Å3_per_formula_unit": 44.4, "static_permittivity_tensor": null, "electronic_permittivity_tensor": [[5.35, 0, 0], [0, 5.42, 0], [0, 0, 5.33]], "born_charges_e": [{"site": "Ba1", "mean": 2.77, "tensor": [[2.77, 0, 0], [0, 2.76, 0], [0, 0, 2.78]]}, {"site": "Ba2", "mean": 2.8, "tensor": [[2.88, 0, 0], [0, 2.79, 0], [0, 0, 2.74]]}, {"site": "La", "mean": 4.27, "tensor": [[3.89, 0, 0], [0, 4.49, 0], [0, 0, 4.44]]}, {"site": "Cr", "mean": 3.63, "tensor": [[3.95, 0, 0], [0, 3.18, 0], [0, 0, 3.77]]}, {"site": "Ti1", "mean": 6.63, "tensor": [[6.41, 0, 0], [0, 6.93, 0], [0, 0, 6.55]]}, {"site": "Ti2", "mean": 7.01, "tensor": [[6.92, 0, 0], [0, 7.07, 0], [0, 0, 7.05]]}, {"site": "O1", "mean": -2.68, "tensor": [[-2.23, 0, 0], [0, -1.93, 0], [0, 0, -3.86]]}, {"site": "O2", "mean": -3.26, "tensor": [[-3.79, 1.71, 0], [1.73, -3.87, 0], [0, 0, -2.12]]}, {"site": "O3", "mean": -3.14, "tensor": [[-1.99, 0, 0], [0, -2.23, 0], [0, 0, -5.19]]}, {"site": "O4", "mean": -3.26, "tensor": [[-2.09, 0, 0], [0, -2.1, 0], [0, 0, -5.6]]}, {"site": "O5", "mean": -2.85, "tensor": [[-3.2, 1.24, 0], [1.07, -3.25, 0], [0, 0, -2.11]]}, {"site": "O6", "mean": -3.23, "tensor": [[-3.75, -1.72, 0], [-1.75, -3.87, 0], [0, 0, -2.08]]}], "infrared_active_frequencies_cm-1": [-145, -89, -32, 55, 58, 87, 100, 109, 118, 141, 158, 164, 187, 193, 198, 225, 238, 247, 269, 288, 296, 297, 300, 329, 348, 358, 387, 415, 451, 454, 472, 480, 482, 488, 497, 507, 541, 700, 718], "permittivity_that_each_adds": null, "other_optical_frequencies_cm-1": [-114, 71, 81, 105, 111, 114, 124, 133, 151, 196, 215, 216, 247, 280, 284, 285, 287, 292, 302, 314, 336, 341, 351, 412, 421, 437, 463, 480, 493, 494, 538, 692, 739], "highest_polar_longitudinal_frequency_cm-1": 721}, "ground_state": {"method": "r²SCAN+U", "program": "dft", "energy_above_hull_meV_per_atom": 8, "magnetic_order": "antiferromagnetic"}, "notes_on_the_results": {"notes": ["Those differ slightly, which adds to the error of any difference between the runs, and can by itself fail a check.", "Perturbation theory here doesn't take r²SCAN with spin, so the electronic permittivity is HSE06's, on the same structure. The field's k-mesh was a little too coarse. So HSE06's response is corrected by half of the change that PBEsol+U shows from that mesh to a converged one, since HSE06's electronic permittivity changed by about that share in our tests. Uncorrected, the mean electronic permittivity is 5.30.", "The static permittivity is too unsure to count as a result. A vibration at Γ is imaginary, at 145i cm⁻¹, so in r²SCAN+U the crystal would distort, unless zero-point motion or heat holds it. The ions' response holds only at a minimum. Moving the atoms along the vibration at 145i cm⁻¹ would lower the space group to Cmm2. From the electrons and the real vibrations alone, the static permittivity would be 126 along a, 34.1 along b and 117 along c, with a mean of 92.6. That leaves out a polar vibration that came out imaginary or at zero, so a real crystal's value may be far higher for a field along that vibration's dipole.", "The lowest optical vibration's kinetic energy is 58% Ti and 41% O, and the highest one's 95% O.", "By site, the lowest vibration's kinetic energy is 58% Ti2 and 28% O4.", "The structure's symmetry forbids piezoelectricity.", "For comparison, the crystal was relaxed again and calculated wholly in PBEsol, with a U of 2.8 eV on Cr. Its volume there is 2.1% smaller. Its gap on the k-mesh is then 1.54 eV. That gives a mean electronic permittivity of 6.70 and no firm static one, with the lowest vibration at 131i cm⁻¹. That relaxation, and any run in PBEsol with phonons or Berry phases, count in this record's times, but not in its values."]}, "run_times": {"this_property": ["r²SCAN+U finite-difference Γ-point phonons with their ground state (50 atoms, 30 k-points, spin-polarised): 1.9 h on 16 vCPUs (Intel Xeon).", "r²SCAN+U single point with Berry-phase polarisation, 51 runs (50 atoms, 50 k-points, spin-polarised): 63 s to 6.0 min each on 16 vCPUs, summing to 2.3 h.", "HSE06 single point (50 atoms, 9 k-points, spin-polarised): 2.1 min on 16 vCPUs (Intel Xeon).", "HSE06 DFPT permittivity and Born charges with their ground state (50 atoms, 9 k-points, spin-polarised): 66 min on 32 vCPUs (Intel Xeon).", "PBEsol+U single point, 3 runs (50 atoms, spin-polarised): from 19 s (18 k-points) to 78 s (72 k-points) on 16 vCPUs (Intel Xeon), summing to 2.4 min.", "PBEsol+U single point with band energies, 5 runs (50 atoms, 72 k-points, spin-polarised): from 83 s (bands at 41 k-points) to 3.5 min (bands at 40 k-points) on 16 vCPUs (Intel Xeon), summing to 11 min.", "PBEsol+U DFPT permittivity and Born charges with their ground state (50 atoms, 9 k-points, spin-polarised): 10 min on 16 vCPUs (Intel Xeon).", "PBEsol+U DFPT permittivity and Born charges with their ground state (50 atoms, 30 k-points, further k-points of its own for the field's response, spin-polarised): 17 min on 16 vCPUs (Intel Xeon).", "PBEsol+U relaxation (50 atoms, 18 k-points, spin-polarised, 6 steps): 62 s on 16 vCPUs (Intel Xeon).", "PBEsol+U DFPT Γ-point phonons, permittivity and Born charges with their ground state (50 atoms, 30 k-points, further k-points of its own for the field's response, spin-polarised): 81 min on 16 vCPUs (Intel Xeon).", "Together these used 137 vCPU-hours."]}}